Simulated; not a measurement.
{"formula": "Co(H2SeO3)2Cl2·2H2O", "space_group": "P2_1/c", "property": "band gap", "method": {"name": "HSE06, without phonons or spin–orbit coupling", "program": "dft", "known_error": "In our tests on 44 magnetic insulators of 3d metals, HSE06 missed the measured gap, mostly an edge of absorption, by 0.7 eV on average, and was usually too wide."}, "notes": ["Whether the gap is direct is judged in the zone of the magnetic cell, which is twice as large as the crystal's primitive cell and folds its bands.", "Excitations within a partly filled d shell can absorb light far below this gap.", "The remaining notes are on the crystal's structure and ground state.", "r²SCAN+U+rVV10 can choose the wrong magnetic order, or give one to a crystal that really has none."], "structure": {"cell": {"a": 5.088, "b": 14.396, "c": 6.338, "beta": 93.11}, "sites": [["Co", "2a", 0, 0, 0], ["H", "4e", 0.0888, 0.1915, 0.1973], ["H", "4e", 0.2406, 0.5631, 0.1602], ["H", "4e", 0.2797, 0.7375, 0.6815], ["H", "4e", 0.4272, 0.5856, 0.3593], ["Se", "4e", 0.3039, 0.1722, 0.7755], ["Cl", "4e", 0.2338, 0.5554, 0.8184], ["O", "4e", 0.0574, 0.2407, 0.3017], ["O", "4e", 0.2465, 0.1177, 0.0017], ["O", "4e", 0.2442, 0.5741, 0.3124], ["O", "4e", 0.4536, 0.749, 0.6242]], "relaxed_in": "r²SCAN+U+rVV10 (U = 2.3 eV on Co)", "starting_structure": "a calculated one from the Materials Project"}, "values": {"band_gap_eV": 4.67, "gap_type": "indirect, but nearly direct", "least_direct_gap_eV": 4.7, "sizes_of_the_largest_moments_within_atomic_spheres_μB": {"Co": 2.62}}, "ground_state": {"method": "r²SCAN+U+rVV10", "program": "dft", "energy_above_hull_meV_per_atom": 0, "band_gap_eV": 3.67, "magnetic_order": "antiferromagnetic"}, "run_times": {"this_property": ["HSE06 single point with band energies (84 atoms, 6 k-points, bands at 7 k-points, spin-polarised): 5.1 min on 32 vCPUs (Intel Xeon)."]}}